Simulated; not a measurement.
{"material": "amorphous Fe₆₆Co₁₄P₁₀W₁₀", "nominal_atomic_percent": {"Co": 14.0, "Fe": 66.0, "P": 10.0, "W": 10.0}, "how_its_cells_were_made": "The learned potential PET-OMat-S 1.0 cooled 4 melts of about 100 atoms (starting temperature 1900 to 2200 K) at 21 to 71 K/ps, with its pressure corrected to DFT's, to 45% of their starting temperature, and then to 300 K in a few ps. VASP, in r²SCAN at one k-point, with collinear spin from a ferromagnetic start, then relaxed each glass's atoms and volume at 0 K. So fast a quench leaves more disorder than a real glass has, and the composition may really crystallise or unmix.", "cell": "Number 4 of 4. One cell's values scatter about the glass's.", "atoms_in_the_cell": {"Co": 14, "Fe": 66, "P": 10, "W": 10}, "structure": {"method": "A learned potential's quench, relaxed in r²SCAN by VASP.", "cubic_cell_side_angstrom": 10.663, "positions_angstrom": {"Co": [[0.2, 4.96, 4.2], [7.26, 6.15, 2.35], [0.57, 1.45, 0.58], [1.09, 5.09, 6.98], [3.02, 8.9, 2.87], [6.0, 8.78, 10.42], [0.88, 5.62, 9.55], [9.7, 5.91, 8.12], [0.04, 9.6, 6.13], [3.06, 7.11, 6.99], [8.15, 2.41, 7.88], [3.22, 0.11, 4.48], [8.37, 5.58, 4.39], [4.08, 3.25, 10.02]], "Fe": [[6.01, 1.54, 7.14], [3.88, 1.33, 8.4], [0.9, 7.54, 7.55], [2.66, 4.71, 3.34], [3.16, 5.4, 8.56], [7.73, 0.19, 0.65], [9.24, 8.16, 7.58], [4.85, 2.97, 3.66], [9.11, 5.73, 0.17], [10.29, 6.88, 5.52], [5.17, 9.53, 3.74], [6.64, 10.23, 5.48], [2.34, 3.1, 7.65], [2.93, 1.04, 0.02], [7.96, 9.32, 2.93], [4.62, 7.81, 8.68], [7.98, 6.34, 6.53], [4.17, 0.75, 2.28], [7.52, 4.68, 8.34], [7.5, 6.95, 9.07], [9.06, 0.16, 4.72], [3.99, 2.23, 5.84], [5.68, 2.46, 1.36], [9.39, 2.66, 4.08], [4.98, 3.63, 7.83], [8.58, 2.46, 1.38], [0.77, 0.78, 4.42], [7.08, 4.37, 0.64], [5.46, 10.03, 8.24], [3.68, 9.43, 0.4], [5.34, 5.26, 9.62], [0.05, 9.26, 3.54], [6.87, 8.43, 7.21], [1.35, 7.2, 3.46], [0.02, 9.88, 8.51], [2.2, 7.68, 9.55], [9.74, 0.72, 2.49], [4.88, 4.88, 1.73], [1.25, 1.22, 8.82], [10.63, 3.77, 0.32], [1.41, 7.99, 1.19], [10.52, 3.54, 8.48], [7.68, 1.93, 5.5], [8.65, 8.54, 5.21], [8.11, 7.98, 0.81], [5.5, 5.33, 4.03], [3.05, 2.9, 1.57], [10.22, 7.61, 9.88], [4.1, 7.05, 0.2], [2.73, 9.56, 8.01], [1.28, 3.12, 5.38], [9.24, 4.57, 2.37], [6.38, 2.71, 9.65], [1.97, 0.68, 6.59], [9.42, 1.15, 9.72], [5.39, 7.7, 2.26], [4.64, 8.63, 6.11], [2.69, 5.15, 0.38], [3.89, 7.07, 4.42], [2.05, 8.78, 5.31], [7.1, 3.7, 3.16], [5.33, 0.65, 10.39], [1.74, 0.14, 2.18], [8.27, 9.34, 9.43], [0.76, 5.57, 1.74], [8.4, 10.53, 7.15]], "P": [[4.32, 0.11, 6.42], [3.2, 6.65, 2.19], [1.88, 6.19, 5.29], [5.86, 10.03, 1.65], [7.21, 0.64, 9.01], [1.49, 9.93, 10.33], [6.34, 6.62, 0.41], [1.85, 3.16, 9.98], [8.68, 3.45, 9.89], [2.73, 2.12, 3.76]], "W": [[6.53, 7.51, 4.63], [10.23, 1.58, 6.67], [10.02, 9.61, 0.85], [6.57, 4.03, 5.87], [5.5, 6.15, 6.95], [9.6, 7.13, 2.75], [3.66, 4.65, 5.84], [9.39, 4.12, 6.23], [0.66, 2.9, 2.67], [7.1, 1.11, 3.17]]}}, "density": {"method": "The volume that VASP's r²SCAN gave after the learned potential's quench.", "known_error": "Against 31 measured amorphous metals it was 3% high on average, and its root-mean-square error in a change was 9%.", "g_per_cm3": 9.12}}